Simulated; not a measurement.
{"fragment": "Mo(cyclo[CCHCHCHCH])Cp", "formula": "MoC10H9", "abbreviations": {"Cp": "cyclopentadienyl, C5H5"}, "face": "Mo(110)", "about": "Part of a network of reactions for the thermal atomic layer deposition of Mo on itself. The slab was cut from the crystal at rev-vdW-DF2's lattice (a = 3.149 Å), and is 6.7 Å thick, with its lowest 50% of atoms held. In rev-vdW-DF2's tests of this slab with Cl, CO and an adatom, a finer k-mesh than the energies' moved an energy of adsorption by up to 0.03 eV (1.5%), a wider cell (where the site was the same) by 0.02 eV (0.8%), and more held layers by 0.02 eV (0.9%), where the percentages are of those energies' mean size. ", "method": "Plane-wave PAW DFT. rev-vdW-DF2 made the structures and vibrations, from starts that learned potentials proposed, and r²SCAN+rVV10, optB88-vdW and RPBE are single points on those structures. optB88-vdW is close kin to rev-vdW-DF2, so their agreement shows little, and RPBE has no dispersion, so it binds large fragments too weakly. A star marks what is adsorbed. Each fragment is alone in its cell on a clean face, where a film that grows is crowded and rough. Energies are electronic, with no zero-point energy unless they say so. The slab is Mo100, with its lowest 50 atoms held, in a cell of 1.75 nm² by 25 Å, with a dipole correction. Its k-mesh is 2×2 shifted for structures and 3×3 for energies, which are extrapolated from a Gaussian smearing of 0.2 eV. Each energy had a search for lower electronic states. rev-vdW-DF2's also tested for a magnet, and the other methods have spin only where it found one. Free molecules and solids were relaxed in rev-vdW-DF2 too, in cells and meshes of their own, and each method has one cutoff for them and the slab. Atoms count as bonded within 1.22 times the sum of their covalent radii plus 0.1 Å, and hollows of different stacking aren't told apart. Wavenumbers are with the slab held still, so by the reduced mass the stretch of a bond to one of its atoms is too low, by up to about half where that atom is much the lighter.", "search": "The learned potential PET-MAD relaxed 112 starts, which were made by docking it at random sites. It then tried 96 changes to the lowest. Another learned potential relaxed 144 more starts. DFT relaxed 4 of the proposed structures.", "known_errors": ["Against 9 binding energies of H, O and small molecules on Ru, Rh and Ir, derived from measurements, the mean absolute error was 0.33 eV (29% of the mean size) in rev-vdW-DF2, 0.49 (43%) in r²SCAN+rVV10, 0.33 (29%) in optB88-vdW and 0.29 (25%) in RPBE. In rev-vdW-DF2, all of them were too strong. RPBE's error is mostly that of NH₃ and two alkanes, which it binds too weakly or not at all. In rev-vdW-DF2, 7 differences between them of over 0.2 eV (0.61 on average) were 25% off, and 100% had the right sign. So rev-vdW-DF2 missed our pass mark (0.2 eV and 25%, with differences under 50% off and 85% right in sign). Trends between faces are barely tested. No measured case had a halogen, a precursor or a large ligand, or was on Mo or a compound.", "In all 26 whole reactions that were checked against tabulated enthalpies (of metal halides, carbonyls and RuO₄), all four methods put the way from the gaseous precursor to the film too far uphill, by a mean 1.6 to 1.9 eV a molecule (47% to 57% of the mean size). Their spread doesn't show this error, and how it's shared among the steps is unknown.", "A random 75 early fragments were searched again, about three times as hard and from another seed. In rev-vdW-DF2 that found a state over 0.1 eV lower (3% of a mean formation energy) in 6 of them, by at most 0.8 eV. The larger ones among them had had about 50 to 65 starts on PET-MAD, where later ones have 112."], "first_starts_that_became_something_else_on_PET-MAD": {"Mo(cyclo[CCCHCHCH])(Cp)* + H*": 15, "MoH(cyclo[CCHCHCHCH])2*": 2, "Mo([CH]1[CH][CH][C]([CH]2[CH][CH][CH][CH]2)[CH]1)*": 2, "Mo(cyclo[CCHCHCHCH])2* + H*": 1, "others": 3}, "formation_energy_eV": {"reaction": "Mo(solid) + 10 CH4(g) → Mo(cyclo[CCHCHCHCH])(Cp)* + 15.5 H2(g)", "rev-vdW-DF2": 8.36, "r²SCAN+rVV10": 9.54, "optB88-vdW": 8.43, "RPBE": 11.54, "range": "3.18 eV, 34% of their mean size (1.18 eV without RPBE)", "signs": "agree"}, "in_rev-vdW-DF2": {"bonded": "Mo to 4 Mo; C to 1 Mo (×4); C to 2 Mo (×2)", "bonds_to_the_slab_Å": {"Mo1–Mo(s)": [2.58, 2.59, 2.77, 3.08], "C6–Mo(s)": [2.68], "C12–Mo(s)": [2.13], "C13–Mo(s)": [2.43, 2.52], "C15–Mo(s)": [2.41], "C17–Mo(s)": [2.27], "C19–Mo(s)": [2.5, 2.62]}, "own_bonds_Å": {"Mo1–C2": 2.37, "Mo1–C4": 2.37, "C2–C4": 1.42, "Mo1–C6": 2.35, "C4–C6": 1.44, "Mo1–C8": 2.36, "C6–C8": 1.44, "Mo1–C10": 2.37, "C2–C10": 1.43, "C8–C10": 1.42, "Mo1–C12": 2.16, "C12–C13": 1.48, "C13–C15": 1.48, "C15–C17": 1.48, "C12–C19": 1.47, "C17–C19": 1.45}, "bader_charge_e": -0.96, "bader_charges_e": {"Mo1": 0.69, "C2": -0.12, "C4": -0.12, "C6": -0.22, "C8": -0.12, "C10": -0.12, "C12": -0.47, "C13": -0.24, "C15": -0.24, "C17": -0.21, "C19": -0.21}, "work_function_eV": {"clean": 4.84, "with_it": 4.19}, "d_band_centre_of_the_bonded_atoms_when_clean_eV": -0.2, "largest_move_of_a_slab_atom_Å": 0.13, "wavenumbers_cm-1": "61 65 70 92 110 121 164 212 215 226 260 302 325 332 389 543 569 575 623 690 704 746 767 769 774 801 811 820 826 853 862 916 921 930 944 974 988 1007 1026 1046 1092 1096 1192 1205 1218 1267 1279 1324 1340 1394 1395 2789 2971 3033 3046 3078 3131 3137 3144 3151", "poses_and_their_eV_above_it_on_the_structures_mesh": [["Mo to 4 Mo; C to 1 Mo (×4); C to 2 Mo (×2)", 0.0], ["Mo to 4 Mo; C to 1 Mo (×5); C to 2 Mo", 0.14], ["Mo to 4 Mo; C to 2 Mo; C to 1 Mo (×4)", 0.14], ["Mo to 4 Mo; C to 3 Mo; C to 1 Mo (×2); C to 2 Mo (×2)", 0.18]], "structure_Å": "Mo1 0.00 0.00 2.03; C2 -0.85 -0.26 4.23; H3 -0.64 -1.18 4.79; C4 -1.96 -0.05 3.36; H5 -2.77 -0.74 3.17; C6 -1.82 1.26 2.80; H7 -2.63 1.81 2.27; C8 -0.64 1.86 3.35; H9 -0.29 2.87 3.15; C10 -0.04 0.91 4.22; H11 0.89 1.05 4.76; C12 1.69 -1.34 2.23; C13 3.13 -1.02 2.13; H14 3.52 -0.07 2.51; C15 3.93 -2.26 2.16; H16 4.86 -2.31 2.74; C17 2.97 -3.38 2.21; H18 3.18 -4.30 2.76; C19 1.64 -2.80 2.15; H20 0.74 -3.36 2.45; Mo(s) -1.14 -1.19 0.04; Mo(s) -1.98 1.39 0.13; Mo(s) 1.63 -1.15 0.11; Mo(s) 0.74 1.46 0.04; Mo(s) 4.35 -1.21 0.04; Mo(s) 2.53 -3.78 0.02"}, "notes_on_the_results": {"doubts": ["It has a ring that lies on the slab, and holds its Mo by only one carbon, so it's well on the way to splitting."]}, "run_times": ["a search for a fragment's poses with the learned potential PET-MAD (120 atoms): 1,124 s on 16 vCPUs (AMD EPYC).", "relaxations with a learned potential, and not DFT (120 atoms): 19 s on one shared H100.", "rev-vdW-DF2 relaxation of a slab, 5 runs (100 to 120 atoms): 112 to 1,065 s each on 16 vCPUs (AMD EPYC).", "rev-vdW-DF2 single point on a slab, with a search for lower electronic states, 3 runs (100 to 120 atoms): 64 to 752 s each on 16 vCPUs (AMD EPYC).", "r²SCAN+rVV10 single point on a slab, with a search for lower electronic states, 2 runs (100 to 120 atoms): 253 to 408 s each on 16 vCPUs (AMD EPYC).", "optB88-vdW single point on a slab, with a search for lower electronic states, 2 runs (100 to 120 atoms): 78 to 116 s each on 16 vCPUs (AMD EPYC).", "RPBE single point on a slab, with a search for lower electronic states, 2 runs (100 to 120 atoms): 63 to 118 s each on 16 vCPUs (AMD EPYC).", "rev-vdW-DF2 force constants of an adsorbate by finite differences in the DFT code, 4 runs (120 atoms): 1,458 to 1,785 s each on 16 vCPUs (AMD EPYC)."]}